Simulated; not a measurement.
{"formula": "RuBrF3", "space_group": "Cmmm", "property": "magnetic ground state among collinear orders", "method": {"name": "r²SCAN+rVV10", "program": "dft", "known_error": "On insulators without a U in our tests, it told rightly whether a magnet has a net moment or is an antiferromagnet in 124 of 135, missed measured ordered moments by 0.4 μB on average, and gave an order to 9 of 22 that really have none. Its competing phases and elements may have used any of our builds. Put on one zero, their energies agreed within 0.13 meV per atom in nine of ten, but about one magnetic run in fifty ended in another state."}, "notes": ["The moments are spins alone, and a site's is that within a sphere whose radius is about 0.4 of its atom's shortest bond. That holds only a third to three quarters of a 4d or 5d ion's spin.", "A label such as F2 counts that element's sites, in the structure's order.", "Without a U, the gap in r²SCAN+rVV10 of a compound with moments on an open d shell can be several times too narrow."], "caution": "Some of these results are doubtful; see the notes after them.", "structure": {"cell": {"a": 6.771, "b": 7.187, "c": 6.791}, "sites": [["Ru", "4k", 0, 0, 0.2686], ["Br", "4g", 0.2406, 0, 0], ["F", "4h", 0.1898, 0, 0.5], ["F", "8n", 0, 0.2581, 0.279]], "relaxed_in": "r²SCAN+rVV10", "starting_structure": "a calculated one from the Alexandria database"}, "values": {"magnetic_order": "antiferromagnetic", "kind_of_order_is_decided_in_this_method": true, "net_moment_μB_per_formula_unit": 0.0, "site_moments_μB": {"Ru": [1.08, -1.08], "F2": [0.18, -0.18]}, "list_of_orders": [{"order": "the ground state's order (spins opposed in all of the Ru–Ru pairs at 3.14 Å, all at 3.65 Å and none at 4.98 Å)", "energy_meV_per_magnetic_atom": -27}, {"order": "spins opposed in all of the Ru–Ru pairs at 3.14 Å, all at 3.65 Å and half at 4.98 Å", "energy_meV_per_magnetic_atom": -26}, {"order": "spins opposed in none of the Ru–Ru pairs at 3.14 Å, all at 3.65 Å and none at 4.98 Å", "energy_meV_per_magnetic_atom": -25}, {"order": "spins opposed in all of the Ru–Ru pairs at 3.14 Å, all at 3.65 Å and all at 4.98 Å", "energy_meV_per_magnetic_atom": -25}, {"order": "parallel spins", "energy_meV_per_magnetic_atom": 0}]}, "ground_state": {"method": "r²SCAN+rVV10", "program": "dft", "energy_above_hull_meV_per_atom": 21}, "notes_on_the_results": {"notes": ["By their coarse meshes of k-points, the list's energies can be several meV off.", "The crystal's relaxation began in space group C2/m with 10 atoms in the primitive cell, and ended within 0.03 Å of the higher symmetry of space group Cmmm.", "Spins are opposed in all of the Ru–Ru pairs at 3.14 Å and in all at 3.65 Å. The spins form alternating (001) layers, 3.1 to 3.6 Å apart.", "This is the lowest state found from 18 collinear starts. The list's distances and energies, per Ru, are from rougher runs with fewer k-points, on the structure relaxed from parallel spins. With the two compared states relaxed and with the full k-points, this state lies 29 meV per Ru below parallel spins. The list leaves out further states, from −24 up.", "The ground state leaves out spin–orbit coupling, which is strong on Ru, and can change or remove the moments, and with them the order and any gap."]}}